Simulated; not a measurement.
{"formula": "Nb3W(PO4)6", "space_group": "R3", "property": "band gap", "method": {"name": "HSE06, without phonons or spin–orbit coupling", "program": "dft", "known_error": "In our one test on a magnet of a 4d or 5d metal HSE06's gap was about 2 eV wider than the measured one, and in 44 magnetic insulators of 3d metals it missed by 0.7 eV on average."}, "notes": ["The least direct gap is taken within one spin.", "HSE06's band edges were sought on its k-mesh, at points where the ground state's bands lie at or near their edges, and where its own levels pointed to a narrower gap. So a place that symmetry doesn't fix is usually taken from those bands, and is only rough.", "Spin–orbit coupling, which is left out, may change this gap.", "An atomic sphere holds only a third to three quarters of a 4d or 5d ion's spin.", "Coordinates of k are in the reciprocal axes of the conventional cell.", "The remaining notes are on the crystal's structure and ground state.", "The gap in r²SCAN+U may be too narrow, but a U on Mo or W can also open a gap in a crystal that is really a metal.", "The magnetic orders were compared without spin–orbit coupling, which is strong on W, and can change which is lowest.", "r²SCAN+U can choose the wrong magnetic order, or give one to a crystal that really has none."], "caution": "Some of these results are doubtful; see the notes after them.", "values": {"band_gap_eV": 0.73, "gap_type": "indirect, but nearly direct", "valence_top_at": "near k = (0, 0, 1.17)", "conduction_bottom_at": "zone-boundary point k = (0, 0.5, 1)", "least_direct_gap_eV": 0.74, "least_direct_gap_at": "near k = (0, 0, 1.33)", "band_gap_with_spin_orbit_eV": null, "sizes_of_the_largest_moments_within_atomic_spheres_μB": {"W": 1.43}}, "structure": {"cell": {"a": 8.7, "c": 22.316}, "sites": [["Nb", "3a", 0, 0, 0], ["Nb", "3a", 0, 0, 0.2163], ["Nb", "3a", 0, 0, 0.4987], ["W", "3a", 0, 0, 0.7154], ["P", "9b", 0.0042, 0.7209, 0.1075], ["P", "9b", 0.0515, 0.3829, 0.2754], ["O", "9b", -0.0011, 0.1879, 0.2634], ["O", "9b", 0.0205, 0.1943, 0.5519], ["O", "9b", 0.0485, 0.8456, 0.053], ["O", "9b", 0.056, 0.836, 0.7689], ["O", "9b", 0.1706, 0.446, 0.3289], ["O", "9b", 0.1504, 0.6621, 0.8307], ["O", "9b", 0.175, 0.4578, 0.6187], ["O", "9b", 0.1615, 0.6866, 0.1153]], "relaxed_in": "r²SCAN+U (U = 3 eV on W)", "starting_structure": "a calculated one from the Materials Project"}, "ground_state": {"method": "r²SCAN+U", "program": "dft", "energy_above_hull_meV_per_atom": 0, "band_gap_eV": 0.93, "band_gap_with_spin_orbit_eV": 0.78, "magnetic_order": "ferromagnetic", "kind_of_order_is_decided_in_this_method": false}, "notes_on_the_results": {"notes": ["Both edges belong to the majority spin.", "HSE06 can hold up moments and open a false gap in a compound of a 4d or 5d metal that is really a metal, as many ruthenates and molybdates are.", "HSE06 with spin–orbit coupling isn't set up here for magnets. The change that the coupling makes in r²SCAN+U would leave a gap of 0.58 eV, but what it does to this partly filled shell there needn't hold in HSE06.", "The remaining notes are on the crystal's structure and ground state.", "The magnetic order is undecided, since the lowest states are too close to rank with confidence. The spins lie 8.7 Å or more apart and hardly couple, so they would be paramagnetic at all but the lowest temperatures."]}, "run_times": {"this_property": ["HSE06 single point with band energies (34 atoms, 16 k-points, bands at 4 k-points, spin-polarised): 2.1 min on 16 vCPUs (AMD EPYC).", "PBEsol+U single point (34 atoms, 9 k-points, spin-polarised): 22 s on 4 vCPUs (Intel Xeon 6975P-C).", "HSE06 single point (34 atoms, 16 k-points, spin-polarised): 1.7 min on 16 vCPUs (AMD EPYC).", "Together these used 62 vCPU-minutes."]}}